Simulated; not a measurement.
{"formula": "HfTi2Pd4As4", "space_group": "Pm", "property": "orbital make-up of the electronic states", "method": {"name": "r²SCAN, with Löwdin's projections of the states", "program": "our DFT code", "known_error": "In our tests on 61 crystals, our DFT code and VASP agreed within 0.05 eV on a centre and 1 point on a share nine times in ten, but another choice of orbitals often changes a share by 10 to 60% of itself, and typically moves a centre by 0.1 eV, or by 0.3 for an early metal's d and 0.7 for a metal's p."}, "notes": ["Our DFT code projects the states on free atoms' orbitals, made orthogonal by Löwdin's method, and our own script averages over energy, so counts and shares are approximate.", "A shell's centre is the mean energy of the middle 80% of its filled states, over all its element's atoms, and its marks are the means around their 10% and 90% points. Its count includes its share of the bonds, so a formally empty shell has one too.", "Energies are from the Fermi level, and states are counted down to −12 eV, or −17 for Hf 5d, Ti 3d, As 4s and As 4p. A shell may have gaps between its marks, so its centre is a mean and needn't be a level. Weight in a distant band can pull a mark far out, and the centre too.", "Densities of states are of both spins, and are converged to about 5%, except beside narrow peaks and in dips. Those at the Fermi level are averaged over about 0.1 eV, so beside a steep edge they take in its tail.", "The rest of the states lies in shells that aren't named, such as most elements' outer s, or in no orbital, as between the atoms. Most metals' empty p shells aren't projected on, so their neighbours' counts and shares take in part of that weight.", "These states are calculated without spin–orbit coupling, which would split Hf 5d."], "structure": {"cell": {"a": 6.401, "b": 3.852, "c": 7.615, "beta": 90.65}, "sites": [["Hf", "1a", 0, 0, 0], ["Ti", "1b", 0.0861, 0.5, 0.379], ["Ti", "1b", 0.5797, 0.5, 0.5044], ["Pd", "1a", 0.3962, 0, 0.2529], ["Pd", "1a", 0.9058, 0, 0.6301], ["Pd", "1b", 0.1802, 0.5, 0.7515], ["Pd", "1b", 0.6894, 0.5, 0.1229], ["As", "1a", 0.3154, 0, 0.5697], ["As", "1a", 0.8019, 0, 0.3202], ["As", "1b", 0.2844, 0.5, 0.0701], ["As", "1b", 0.7546, 0.5, 0.8038]], "relaxed_in": "r²SCAN", "starting_structure": "a calculated one from the Open Quantum Materials Database"}, "values": {"filled_shells": {"Hf 5d": {"electrons_per_atom": 3.0, "centre_eV": -3.27, "lower_mark_eV": null, "upper_mark_eV": -0.8}, "Ti 3d": {"electrons_per_atom": 2.9, "centre_eV": -2.2, "lower_mark_eV": -6.0, "upper_mark_eV": -0.6}, "Pd 4d": {"electrons_per_atom": 9.2, "centre_eV": -3.8, "lower_mark_eV": -5.7, "upper_mark_eV": -1.8}, "As 4s": {"electrons_per_atom": 1.6, "centre_eV": -12.08, "lower_mark_eV": -12.9, "upper_mark_eV": -7.0}, "As 4p": {"electrons_per_atom": 3.8, "centre_eV": -4.19, "lower_mark_eV": -6.5, "upper_mark_eV": -1.1}}, "states_at_the_fermi_level_per_eV_per_atom": 0.14, "mean_states_per_eV_per_atom_in_ranges_from_the_fermi_level": {"−1.5 to 0 eV": 0.52, "−0.3 to 0 eV": 0.14, "0 to 0.3 eV": 0.39, "0 to 1.5 eV": 0.74}, "shares_at_the_fermi_level_percent": {"Ti 3d": 50, "As 4p": 18, "Pd 4d": 18, "Hf 5d": 9, "As 4s": 1, "the rest": 4}, "states_at_the_fermi_level_per_eV_per_atom_of_its_element": {"Hf 5d": 0.14, "Ti 3d": 0.39, "Pd 4d": 0.072, "As 4s": 0.004, "As 4p": 0.072}}, "ground_state": {"method": "r²SCAN", "program": "our DFT code", "energy_above_hull_meV_per_atom": 19, "magnetic_order": "none"}, "notes_on_the_results": {"notes": ["Part of Hf 5d lies far down, among the s bands, which pull its lower mark down to −8.5 eV, so that isn't given as a value.", "Within 1.5 eV of the Fermi level the density of states, per eV and atom and averaged over about 0.1 eV, is highest (1.04) at +1.30 eV. Within 1.5 eV of the Fermi level it is lowest (0.12) at −0.05 eV."]}, "run_times": {"this_property": ["Our DFT code, r²SCAN single point with density of states (11 atoms, 270 k-points, 1,530-point k-mesh for the density of states): 1.8 min on 16 vCPUs (AMD EPYC)."]}}